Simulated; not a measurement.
{"subject": "In₂O₃ with Ga on 1.56% of the In sites (4.8×10²⁰ cm⁻³)", "series": ["Dopants on 1.56% of the In sites of In₂O₃ (4.8×10²⁰ cm⁻³)", "Ga on In in In₂O₃"], "host": {"name": "In₂O₃", "space_group": "Ia-3", "conventional_vectors_ang": {"a": [0.0, 0.0, -10.157], "b": [0.0, 10.157, 0.0], "c": [10.157, 0.0, 0.0]}, "about": "Its lattice was relaxed beforehand in our DFT code, with r²SCAN.", "conduction_edge_at": "Γ", "valence_edge_at": "0.19 of the way from Γ to H"}, "cell": {"about": "One neutral dopant in a periodic cell with the undoped lattice, so the dopants form an ordered array, all of them substitutional, with no pairs, clusters or compensating defects. It doesn't show whether so much can be dissolved, or how much of it would be active in a real sample. In particular, one neutral dopant can't form a negative DX centre by taking another's electron.", "formula": "In63O96Ga", "nearest_dopants_apart_ang": 14.4, "vectors_ang": [[0.0, 10.157, 10.157], [10.157, 0.0, 10.157], [10.157, 10.157, 0.0]]}, "structure": {"method": "r²SCAN in VASP 6.6.1 (our patched build), on a k-mesh of 3×3×3, through Γ, with our own optimiser. PBEsol first relaxed 12 starts with no symmetry in a cell of 80 atoms: the dopant on each of the 2 distinct sites, and on the best one or two, with its neighbours moved out or in, with a bond broken in either of two ways, and shaken. r²SCAN then relaxed the lowest few there, each with the symmetry that it nearly had, and the best once more with no symmetry and a bond stretched. The lowest, and up to three others that might be lower at this concentration, were then relaxed in this cell. A form with less symmetry is taken only if it's lower by about 0.03 eV. In r²SCAN, a dopant whose valence differs from the replaced atom's began with a moment, and unless one is given lost it, or was lower without it. A hybrid's own relaxation, which wasn't run, might trap a carrier that this leaves free.", "site": "In 8b, beside 6 O", "point_group": "-3", "keeps_the_site's_symmetry": true, "dopant's_move_ang": 0.0, "bonds_ang": ["O 2.049", "O 2.049", "O 2.049", "O 2.049", "O 2.049", "O 2.049"], "the_replaced_atom's_bonds_ang": ["O 2.183", "O 2.183", "O 2.183", "O 2.183", "O 2.183", "O 2.183"], "atoms_near_the_dopant_ang": ["Ga 0.000 0.000 0.000", "O 1.336 1.290 -0.866", "O -1.336 -1.290 0.866", "O 0.866 -1.337 -1.290", "O 1.290 -0.866 1.336", "O -0.866 1.336 1.290", "O -1.290 0.866 -1.337", "In 2.158 0.023 -2.500", "In -0.023 2.500 -2.158", "In -2.158 -0.023 2.500", "In 0.023 -2.500 2.158", "In -2.500 2.157 0.023", "In 2.500 -2.158 -0.023", "In 2.518 2.863 0.009", "In -2.518 -2.863 -0.009", "In -2.863 -0.009 -2.518", "In 0.009 2.518 2.863", "In 2.863 0.009 2.518", "In -0.009 -2.518 -2.863", "O 3.666 1.348 0.964", "O -3.666 -1.348 -0.964", "O -0.964 -3.666 -1.348", "O 1.348 0.963 3.666", "O 0.963 3.666 1.348", "O -1.348 -0.964 -3.666", "O 0.963 1.427 -3.711", "O 3.711 -0.963 -1.427", "O -0.963 -1.427 3.711", "O -3.711 0.963 1.427", "O 1.426 -3.711 0.963", "O -1.427 3.711 -0.963"], "other_forms": [{"energy_over_it_eV": 0.1, "site": "In 24d, beside 6 O", "point_group": "2", "keeps_the_site's_symmetry": true, "dopant's_move_ang": 0.01, "bonds_ang": ["O 2.000", "O 2.000", "O 2.073", "O 2.073", "O 2.130", "O 2.130"]}], "notes": ["Another site or form lies close, and the other methods might prefer it."]}, "lattice_strain": {"method": "r²SCAN in VASP 6.6.1 (our patched build): the doped cell's stress, less the undoped cell's and corrected for the plane waves' cutoff and the forces left on its atoms, over the host's stiffness. This is the strain that would free the cell, to first order, averaged over the dopant's orientations. It includes the free carriers' own effect. The bands below are at the undoped lattice, and the gap's further change is the undoped host's under this strain, in r²SCAN.", "known_error": "Against measured lattices, for 17 dopants in Si, Ge, diamond, GaAs, GaSb and two oxides, the median error in the strain over the dopants' density was 0.25 Å³, or 9%, with every sign right, which passed our check. In those oxides, Nb's in SrTiO₃ was 1% too large, and Sn's in In₂O₃ 37% too small. It has no layered host.", "mean_linear_strain_percent": -0.133, "linear_strain_over_the_dopants'_density_ang3": -2.79, "gap's_further_change_eV": 0.023}, "bands": {"method": "Each method is a self-consistent run in VASP 6.6.1 (our patched build) on the structure above, with a Gaussian smearing of 0.08 eV and no spin–orbit coupling. Our own script unfolds its orbitals by projecting them on the host's Bloch states. A doped cell's band edge is where most of the weight of the host's edge state has gone, so the dopant's own states may lie in the gap beyond it. Where the dopant splits degenerate states, an edge or valley is the mean of those that fold onto one k-point of the cell. Changes are from the same cell with no dopant, and an edge's own shift is against the mean potential at the cores of the host's atoms beyond the dopant's neighbours. A share on an atom is that of the weight within all the atoms' spheres. Carriers count as free where over half of their orbital (or 35%, if that gives a whole number of them) lies on the host's few states nearest the edge, or nearly all on its nearest dozen, and the edge itself holds some. Two filled orbitals that share one such state evenly count as one. The plane waves reach 430 eV, with the PAW files Ga_d_GW, In_d_GW and O_GW. The array folds host states near the conduction edge onto each other, and the dopant's self-consistent potential mixes them. The scattering potential is the root-mean-square matrix element between those that first become nearly level, about 0.99 eV from the edge and 0.54 Å⁻¹ apart, times the cell's volume. Where a second band is nearly level at the same wavevector, the mean includes the element with it too, which may be zero by symmetry. In the Born approximation the rate of scattering between them goes as its square. It isn't a mobility, and says nothing of scattering between other states. It's left out where the dopant mixes them strongly with further levels.", "known_error": "For 11 isovalent dopants in tetrahedral hosts and In₂O₃, HSE06's change of gap, with the lattice free, always had the measured sign, and a median error of 0.02 eV, or 18% (15 to 34% in the meta-GGAs). It missed our check on the differences between one host's dopants. In our tests on F in ZnO and Al in Si, a cutoff of 620 eV with finer grids moved the meta-GGAs' change of gap, Fermi level and mass by at most 1%. For Al in 54 atoms of Si, a finer k-mesh moved HSE06's by 3%, 1% and under 1%. The array's shape matters. For 147 dopants in two shapes of cell, scaled to one concentration, r²SCAN's change of gap differed by a median of 0.012 eV (28% of it), and for one in ten by over 0.04 eV, or more than its own size. ", "r²SCAN, a meta-GGA": {"k_mesh": "3×3×3, through Γ", "spin": "It was run without spin.", "outcome": "It gives no free carriers.", "undoped_gap_eV": 1.647, "gap_change_eV": -0.013, "conduction_edge": {"shift_eV": -0.006, "weight_kept_percent": 100, "on_the_dopant_percent": 0.8}, "valence_edge": {"shift_eV": 0.007, "weight_kept_percent": 99, "on_the_dopant_percent": 0.1}, "gap_between_the_cell's_filled_and_empty_bands_at_the_k_points_run_eV": 1.632, "conduction_band_at_the_level_that_one_electron_for_each_dopant_would_reach": {"slope_over_the_undoped_band's": 1.0, "with_only_the_seven_nearest_put_down_to_the_array": 1.0, "with_the_array's_own_slowing": 1.0, "weight_kept_percent": 100, "on_the_dopant_percent": 0.7, "mostly_in_its_shell": "s", "on_the_replaced_atom_when_undoped_percent": 0.9}, "scattering_potential_for_electrons_eV_ang3": 11.0}, "TASK, a meta-GGA made for band gaps": {"k_mesh": "3×3×3, through Γ", "spin": "It was run without spin.", "outcome": "It gives no free carriers.", "undoped_gap_eV": 2.666, "gap_change_eV": -0.014, "conduction_edge": {"shift_eV": -0.006, "weight_kept_percent": 100, "on_the_dopant_percent": 0.9}, "valence_edge": {"shift_eV": 0.008, "weight_kept_percent": 99, "on_the_dopant_percent": 0.1}, "gap_between_the_cell's_filled_and_empty_bands_at_the_k_points_run_eV": 2.649, "conduction_band_at_the_level_that_one_electron_for_each_dopant_would_reach": {"slope_over_the_undoped_band's": 1.0, "with_only_the_seven_nearest_put_down_to_the_array": 1.0, "with_the_array's_own_slowing": 1.0, "weight_kept_percent": 100, "on_the_dopant_percent": 0.7, "mostly_in_its_shell": "s", "on_the_replaced_atom_when_undoped_percent": 0.9}, "scattering_potential_for_electrons_eV_ang3": 14.0}, "LAK, a meta-GGA made for gaps and bonding": {"k_mesh": "3×3×3, through Γ", "spin": "It was run without spin.", "outcome": "It gives no free carriers.", "undoped_gap_eV": 1.917, "gap_change_eV": -0.016, "conduction_edge": {"shift_eV": -0.008, "weight_kept_percent": 100, "on_the_dopant_percent": 0.9}, "valence_edge": {"shift_eV": 0.008, "weight_kept_percent": 99, "on_the_dopant_percent": 0.1}, "gap_between_the_cell's_filled_and_empty_bands_at_the_k_points_run_eV": 1.898, "conduction_band_at_the_level_that_one_electron_for_each_dopant_would_reach": {"slope_over_the_undoped_band's": 1.0, "with_only_the_seven_nearest_put_down_to_the_array": 1.0, "with_the_array's_own_slowing": 1.0, "weight_kept_percent": 100, "on_the_dopant_percent": 0.7, "mostly_in_its_shell": "s", "on_the_replaced_atom_when_undoped_percent": 1.0}, "scattering_potential_for_electrons_eV_ang3": 11.0}, "no_result": {"HSE06": "It wasn't run in this cell."}, "agreement": "The methods agree on the number of free carriers. At the undoped lattice the gap narrows in r²SCAN, TASK and LAK."}, "run_times": ["PBEsol relaxation of a doped cell in VASP, 12 runs (80 atoms): 280 to 1,003 s each on 8 vCPUs (AMD EPYC, Intel Xeon).", "r²SCAN relaxation of a doped cell in VASP, 7 runs (80 to 160 atoms): 1,508 to 19,130 s each on 32 vCPUs (AMD EPYC, Intel Xeon).", "r²SCAN bands of the doped cell in VASP (160 atoms): 6,266 s on 32 vCPUs (AMD EPYC).", "r²SCAN bands of the undoped cell in VASP (160 atoms): 5,321 s on 32 vCPUs (Intel Xeon).", "TASK bands of the doped cell in VASP (160 atoms): 5,987 s on 32 vCPUs (Intel Xeon).", "TASK bands of the undoped cell in VASP (160 atoms): 5,901 s on 32 vCPUs (AMD EPYC).", "LAK bands of the doped cell in VASP (160 atoms): 5,522 s on 32 vCPUs (AMD EPYC).", "LAK bands of the undoped cell in VASP (160 atoms): 6,269 s on 32 vCPUs (AMD EPYC).", "r²SCAN stress of the doped cell in VASP (160 atoms): 11,558 s on 32 vCPUs (AMD EPYC).", "r²SCAN stress of the undoped cell in VASP (160 atoms): 5,708 s on 32 vCPUs (Intel Xeon)."]}